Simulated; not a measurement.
{"formula": "Ba2ZnO2F2", "space_group": "I4/mmm", "property": "spin–orbit splittings at the band edges", "method": {"name": "r²SCAN with spin–orbit coupling", "program": "dft", "known_error": "In our tests on 11 semiconductors with no atom heavier than tellurium, r²SCAN's split-off energies were typically 5% under the measured ones (in Carrier and Wei, arXiv:cond-mat/0403409), while its gaps are usually too narrow, and its spin splittings have had only one test against measurement (Sakano et al., arXiv:1205.3005)."}, "notes": ["The bands, and so the gap, were made self-consistent with spin–orbit coupling, with no atom moved.", "The crystal has an inversion, which with time reversal keeps every level twofold, so no band's spins are split.", "Coordinates of k are in the reciprocal axes of the conventional cell.", "The remaining notes are on the crystal's structure and ground state.", "The gap of an oxide of Zn, Cd, In or tetravalent Sn in r²SCAN is often half the real one."], "structure": {"cell": {"a": 4.046, "c": 14.025}, "sites": [["Ba", "4e", 0, 0, 0.3725], ["Zn", "2a", 0, 0, 0], ["O", "4c", 0, 0.5, 0], ["F", "4e", 0, 0, 0.1774]], "relaxed_in": "r²SCAN", "starting_structure": "a calculated one from the Alexandria database"}, "values": {"r²SCAN_gap_without_the_coupling_eV": 1.92, "r²SCAN_gap_with_the_coupling_eV": 1.92, "valence_top_at": "zone-boundary point k = (0.5, 0.5, 0.5)", "conduction_bottom_at": "Γ", "valence_spin_splitting_meV": 0, "valence_spin_splitting_coefficient_α_eV_Å": 0, "conduction_spin_splitting_meV": 0, "conduction_spin_splitting_coefficient_α_eV_Å": 0}, "ground_state": {"method": "r²SCAN", "program": "dft", "energy_above_hull_meV_per_atom": 66, "magnetic_order": "none"}, "notes_on_the_results": {"notes": ["Without the coupling, neither edge is a threefold level that lies clear of the other bands, so no split-off energy is given."]}, "run_times": {"this_property": ["r²SCAN+SOC single point with band energies (7 atoms, 72 k-points, with a search for the band edges over many further k-points): 7 s on 16 vCPUs (AMD EPYC)."]}}